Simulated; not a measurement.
{"formula": "NdGeBO5", "space_group": "P2_1/c", "property": "electronic permittivity and Born charges", "method": {"name": "HSE06 perturbation theory, with the ions held, on the structure from r²SCAN", "program": "our DFT code", "known_error": "In our tests of HSE06 on 19 crystals without moments, the electronic permittivity was typically 2% from the measured one, and at worst 35% too low, but no tested crystal had 4f in the core."}, "notes": ["The indices and the reflectance, at normal incidence, hold well below the gap and above the vibrations, and the polarisability is by Clausius and Mossotti's relation. A single permittivity is a mean over directions, and the single index and the reflectance follow from the mean electronic permittivity. The principal indices are listed lowest first, and the birefringence is their spread.", "Tensors have x along a and y in the plane of a and b, and a Born tensor is that of the atom at its site's listed position, with a row for each direction of the field. An element's sites are numbered in the structure's order.", "The structure's stability wasn't tested in HSE06.", "The remaining notes are on the crystal's structure and ground state.", "Nd is calculated as trivalent, with its 4f electrons held in the core, so their moment and levels are left out. Its PAW file is pslibrary's, regenerated with an added f projector that was set by agreement with VASP.", "The gap in r²SCAN is usually too narrow, but the 4f levels that are left out, above all Pr's and Tb's, can really lie inside a wide gap, and make the real one narrower still."], "values": {"electronic_permittivity": 3.24, "refractive_index": 1.8, "principal_refractive_indices": [1.791, 1.793, 1.813], "birefringence": 0.022, "reflectance_below_the_gap": 0.082, "electronic_polarisability_Å3_per_formula_unit": 9.71, "electronic_permittivity_tensor": [[3.21, 0, -0.01], [0, 3.21, 0], [-0.01, 0, 3.29]], "born_charges_e": [{"site": "Nd", "mean": 3.93, "tensor": [[4.21, 0.12, -0.09], [-0.19, 3.83, 0.01], [-0.13, 0.1, 3.74]]}, {"site": "Ge", "mean": 3.47, "tensor": [[3.11, 0.17, 0.05], [0, 3.41, 0.1], [-0.01, 0.13, 3.88]]}, {"site": "B", "mean": 2.55, "tensor": [[2.49, 0.16, 0.01], [0.14, 2.69, -0.08], [0.3, -0.15, 2.46]]}, {"site": "O1", "mean": -1.99, "tensor": [[-1.97, -0.5, -0.3], [-0.56, -1.76, 0.05], [-0.28, 0.09, -2.23]]}, {"site": "O2", "mean": -2.01, "tensor": [[-2.52, 0.04, -0.35], [0.07, -1.96, -0.26], [-0.36, -0.32, -1.56]]}, {"site": "O3", "mean": -2.03, "tensor": [[-1.98, -0.05, -0.09], [-0.04, -1.82, -0.23], [-0.05, -0.11, -2.29]]}, {"site": "O4", "mean": -1.96, "tensor": [[-1.63, 0.24, 0.39], [0.22, -2.67, 0.44], [0.35, 0.4, -1.6]]}, {"site": "O5", "mean": -1.95, "tensor": [[-1.71, 0.3, 0.39], [0.38, -1.73, 0.48], [0.18, 0.5, -2.4]]}]}, "structure": {"cell": {"a": 4.974, "b": 7.616, "c": 10.059, "beta": 91.95}, "sites": [["Nd", "4e", 0.0057, 0.1085, 0.18], ["Ge", "4e", 0.4728, 0.7342, 0.5757], ["B", "4e", 0.4553, 0.0963, 0.6689], ["O", "4e", 0.2239, 0.5892, 0.528], ["O", "4e", 0.266, 0.6048, 0.8113], ["O", "4e", 0.2985, 0.1596, 0.7963], ["O", "4e", 0.3323, 0.5794, 0.1495], ["O", "4e", 0.3386, 0.2142, 0.5637]], "relaxed_in": "r²SCAN", "starting_structure": "a measured one from the Crystallography Open Database"}, "ground_state": {"method": "r²SCAN", "program": "our DFT code", "energy_above_hull_meV_per_atom": 2, "magnetic_order_without_4f_moments": "none"}, "run_times": {"this_property": ["Our DFT code, HSE06 single point (32 atoms, 12 k-points): 1.8 min on 16 vCPUs (Intel Xeon).", "Our DFT code, HSE06 DFPT permittivity and Born charges with their ground state (32 atoms, 12 k-points): 20 min on 16 vCPUs (Intel Xeon).", "Together these used 5.9 vCPU-hours."]}}